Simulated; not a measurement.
{"formula": "Ca5Ir3O12", "space_group": "P-62m", "property": "Bader charges", "method": {"name": "r²SCAN, with Bader's analysis of the density", "program": "our DFT code", "known_error": "In our tests on over 100 crystals, our DFT code's and VASP's mean charges of an element differed by 0.01 e in the median, and by about 0.3 e at most, in perchlorates, where our DFT code's match a calculation with all the electrons."}, "notes": ["Sites are numbered by element in the order of the structure's list, and are given only where an element's atoms differ by 0.05 e or more.", "A Bader charge is not an oxidation state: in a salt it's usually smaller, and in an alloy it also counts how the atoms share the space.", "Our own script averages the atoms' charges, and gives any maximum of the density on a bond between two like atoms of a non-metal or metalloid to those atoms.", "Electrons between the atoms, as in an electride, count as an atom's unless the density has a maximum there.", "The values leave out spin–orbit coupling.", "The remaining notes are on the crystal's structure and ground state.", "Without a U, r²SCAN can turn an insulating oxide or halide with moments into a metal.", "The magnetic orders were compared without spin–orbit coupling, which is strong on Ir, and can change which is lowest.", "r²SCAN can give a metal moments that are too large, or that the real one lacks, and can choose the wrong order."], "caution": "The crystal's structure or ground state is in some doubt; see the notes after the results.", "values": {"mean_charges_e": {"Ca": 1.59, "Ir": 1.88, "O": -1.13}, "charges_of_unlike_sites_e": {"O1": -1.05, "O2": -1.07, "O3": -1.21}, "mean_basin_volumes_Å3": {"Ca": 11.3, "Ir": 12.4, "O": 12.6}}, "structure": {"cell": {"a": 9.393, "c": 3.205}, "sites": [["Ca", "2c", "1/3", "2/3", 0], ["Ca", "3f", 0.285, 0, 0], ["Ir", "3g", 0.6683, 0, 0.5], ["O", "3f", 0.538, 0, 0], ["O", "3f", 0.8017, 0, 0], ["O", "6k", 0.2058, 0.4452, 0.5]], "relaxed_in": "r²SCAN", "starting_structure": "a calculated one from the Open Quantum Materials Database"}, "ground_state": {"method": "r²SCAN", "program": "our DFT code", "energy_above_hull_meV_per_atom": 0, "magnetic_order": "ferrimagnetic", "kind_of_order_is_decided_in_this_method": false}, "notes_on_the_results": {"notes": ["The remaining notes are on the crystal's structure and ground state.", "The magnetic order is undecided, since the lowest states are too close to rank with confidence.", "Spin–orbit coupling takes the ground state's density of states at the Fermi level from 0.15 to 0.20 per eV per atom."]}, "run_times": {"this_property": ["Our DFT code, r²SCAN single point with Bader charges (20 atoms, 576 k-points, spin-polarised): 2.0 min on 16 vCPUs (AMD EPYC)."]}}